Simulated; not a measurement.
{"series": "Ions by the loss of Cl from MoFClₙ, in the gas", "what_changes": "the number of Cl ligands, n", "about": "These values are gathered from the members' own records, and the series may have further members that aren't given here. A pair of members is compared in the methods that have both. The methods disagree on it if two put it in opposite orders, each by more than any stated margin, and it's otherwise too close to tell if one is within that margin. Signs are counted likewise. A percentage is null where the mean size is within the margin. Agreement between methods doesn't show that they're right.", "quantities": [{"quantity": "the threshold at 0 K of dissociative attachment, with the electron on what is lost, in eV", "methods_and_checks": ["A threshold is the least energy that an electron has to bring for the parts at rest, with no barrier or resonance calculated, and a negative one means that the step gives out energy. Single points in PySCF, in a triple-zeta basis with diffuse functions (quadruple zeta for CCSD(T)), on ωB97X-D3(BJ) structures, with a shared spin–orbit shift and, unless the value is vertical, zero-point energy. A member may never have been made. Each ion has the lowest form that any start reached. Other isomers weren't searched for, and may lie lower. Thresholds of attachment aren't checked against measurements."], "members": [{"member": "e⁻ + MoFCl → MoF + Cl⁻", "ωB97M-V": 0.51, "PBE0-D3(BJ)": 0.52, "r²SCAN-D4": 0.5, "B2GP-PLYP-D3(BJ)": 0.6, "CCSD(T)": 0.53}, {"member": "e⁻ + MoFCl2 → MoFCl + Cl⁻", "ωB97M-V": 0.47, "PBE0-D3(BJ)": 0.53, "r²SCAN-D4": 0.56, "B2GP-PLYP-D3(BJ)": 0.57, "CCSD(T)": 0.5}, {"member": "e⁻ + MoFCl3 → MoFCl2 + Cl⁻", "ωB97M-V": -0.3, "PBE0-D3(BJ)": -0.13, "r²SCAN-D4": 0.05, "B2GP-PLYP-D3(BJ)": -0.08, "CCSD(T)": -0.22}, {"member": "e⁻ + MoFCl4 → MoFCl3 + Cl⁻", "ωB97M-V": -1.66, "PBE0-D3(BJ)": -1.43, "r²SCAN-D4": -1.2, "B2GP-PLYP-D3(BJ)": -1.3, "CCSD(T)": -1.44}, {"member": "e⁻ + MoFCl5 → MoFCl4 + Cl⁻", "note": "ωB97M-V is 0.41 eV from CCSD(T) for this value, so the main value is unsure. CCSD(T) is unsure, since its triples move it by 0.73 eV for this value.", "ωB97M-V": -2.6, "PBE0-D3(BJ)": -2.18, "r²SCAN-D4": -1.82, "B2GP-PLYP-D3(BJ)": -1.88, "CCSD(T)": -2.19}], "agreement": {"margin": 0.05, "all methods": {"on_each_member's_sign": {"agree": 4, "disagree": 0, "too_close_to_tell": 1}, "on_each_pair's_order": {"agree": 9, "disagree": 0, "too_close_to_tell": 1}}, "PBE0-D3(BJ) against ωB97M-V": {"on_each_member's_sign": {"agree": 5, "disagree": 0}, "on_each_pair's_order": {"agree": 9, "disagree": 0, "too_close_to_tell": 1}, "mean_difference": 0.178, "mean_absolute_difference_as_percent_of_the_mean_size": 16.1, "mean_absolute_difference_in_changes_between_members_as_percent_of_their_mean_size": 11.9}, "r²SCAN-D4 against ωB97M-V": {"on_each_member's_sign": {"agree": 4, "disagree": 0, "too_close_to_tell": 1}, "on_each_pair's_order": {"agree": 9, "disagree": 0, "too_close_to_tell": 1}, "mean_difference": 0.334, "mean_absolute_difference_as_percent_of_the_mean_size": 30.5, "mean_absolute_difference_in_changes_between_members_as_percent_of_their_mean_size": 23.4}, "B2GP-PLYP-D3(BJ) against ωB97M-V": {"on_each_member's_sign": {"agree": 5, "disagree": 0}, "on_each_pair's_order": {"agree": 9, "disagree": 0, "too_close_to_tell": 1}, "mean_difference": 0.298, "mean_absolute_difference_as_percent_of_the_mean_size": 26.9, "mean_absolute_difference_in_changes_between_members_as_percent_of_their_mean_size": 18.2}, "CCSD(T) against ωB97M-V": {"on_each_member's_sign": {"agree": 5, "disagree": 0}, "on_each_pair's_order": {"agree": 9, "disagree": 0, "too_close_to_tell": 1}, "mean_difference": 0.152, "mean_absolute_difference_as_percent_of_the_mean_size": 13.7, "mean_absolute_difference_in_changes_between_members_as_percent_of_their_mean_size": 11.6}}}, {"quantity": "the threshold at 0 K of dissociative ionisation, in eV", "methods_and_checks": ["A threshold is the least energy that an electron has to bring for the parts at rest, with no barrier or resonance calculated, and a negative one means that the step gives out energy. Single points in PySCF, in a triple-zeta basis with diffuse functions (quadruple zeta for CCSD(T)), on ωB97X-D3(BJ) structures, with a shared spin–orbit shift and, unless the value is vertical, zero-point energy. A member may never have been made. Each ion has the lowest form that any start reached. Other isomers weren't searched for, and may lie lower. The check that follows covers only the members that are marked as within it. On 16 measured thresholds of dissociative ionisation (of halomethanes, three hydrides and three carbonyls), ωB97M-V is off by a mean of 0.25 eV (2.1%), which passes the limit of 3% that was set beforehand, as do its trends."], "members": [{"member": "e⁻ + MoFCl → MoF⁺ + Cl + 2 e⁻", "ωB97M-V": 11.96, "PBE0-D3(BJ)": 12.08, "r²SCAN-D4": 12.33, "B2GP-PLYP-D3(BJ)": 12.01, "CCSD(T)": 12.06}, {"member": "e⁻ + MoFCl2 → MoFCl⁺ + Cl + 2 e⁻", "ωB97M-V": 12.8, "PBE0-D3(BJ)": 12.79, "r²SCAN-D4": 12.77, "B2GP-PLYP-D3(BJ)": 12.75, "CCSD(T)": 12.73}, {"member": "e⁻ + MoFCl3 → MoFCl2⁺ + Cl + 2 e⁻", "ωB97M-V": 12.47, "PBE0-D3(BJ)": 12.48, "r²SCAN-D4": 12.5, "B2GP-PLYP-D3(BJ)": 12.43, "CCSD(T)": 12.41}, {"member": "e⁻ + MoFCl4 → MoFCl3⁺ + Cl + 2 e⁻", "ωB97M-V": 11.04, "PBE0-D3(BJ)": 11.05, "r²SCAN-D4": 11.11, "B2GP-PLYP-D3(BJ)": 11.0, "CCSD(T)": 11.03}, {"member": "e⁻ + MoFCl5 → MoFCl4⁺ + Cl + 2 e⁻", "ωB97M-V": 10.53, "PBE0-D3(BJ)": 10.63, "r²SCAN-D4": 10.75, "B2GP-PLYP-D3(BJ)": 10.65, "CCSD(T)": 10.6}], "agreement": {"margin": 0.05, "all methods": {"on_each_member's_sign": {"agree": 5, "disagree": 0}, "on_each_pair's_order": {"agree": 10, "disagree": 0}}, "PBE0-D3(BJ) against ωB97M-V": {"on_each_member's_sign": {"agree": 5, "disagree": 0}, "on_each_pair's_order": {"agree": 10, "disagree": 0}, "mean_difference": 0.046, "mean_absolute_difference_as_percent_of_the_mean_size": 0.4, "mean_absolute_difference_in_changes_between_members_as_percent_of_their_mean_size": 5.9}, "r²SCAN-D4 against ωB97M-V": {"on_each_member's_sign": {"agree": 5, "disagree": 0}, "on_each_pair's_order": {"agree": 10, "disagree": 0}, "mean_difference": 0.132, "mean_absolute_difference_as_percent_of_the_mean_size": 1.2, "mean_absolute_difference_in_changes_between_members_as_percent_of_their_mean_size": 16.6}, "B2GP-PLYP-D3(BJ) against ωB97M-V": {"on_each_member's_sign": {"agree": 5, "disagree": 0}, "on_each_pair's_order": {"agree": 10, "disagree": 0}, "mean_difference": 0.008, "mean_absolute_difference_as_percent_of_the_mean_size": 0.5, "mean_absolute_difference_in_changes_between_members_as_percent_of_their_mean_size": 7.2}, "CCSD(T) against ωB97M-V": {"on_each_member's_sign": {"agree": 5, "disagree": 0}, "on_each_pair's_order": {"agree": 10, "disagree": 0}, "mean_difference": 0.006, "mean_absolute_difference_as_percent_of_the_mean_size": 0.5, "mean_absolute_difference_in_changes_between_members_as_percent_of_their_mean_size": 7.9}}}, {"quantity": "the threshold at 0 K of dissociative attachment, with the electron on what remains, in eV", "methods_and_checks": ["A threshold is the least energy that an electron has to bring for the parts at rest, with no barrier or resonance calculated, and a negative one means that the step gives out energy. Single points in PySCF, in a triple-zeta basis with diffuse functions (quadruple zeta for CCSD(T)), on ωB97X-D3(BJ) structures, with a shared spin–orbit shift and, unless the value is vertical, zero-point energy. A member may never have been made. Each ion has the lowest form that any start reached. Other isomers weren't searched for, and may lie lower. Thresholds of attachment aren't checked against measurements."], "members": [{"member": "e⁻ + MoFCl → MoF⁻ + Cl", "note": "The methods disagree on the spin of MoF⁻: the septet is lower in r²SCAN-D4, by up to 0.07 eV. The relaxed MoF⁻ is taken as the quintet in every method.", "ωB97M-V": 3.22, "PBE0-D3(BJ)": 3.39, "r²SCAN-D4": 3.46, "B2GP-PLYP-D3(BJ)": 3.31, "CCSD(T)": 3.11}, {"member": "e⁻ + MoFCl2 → MoFCl⁻ + Cl", "ωB97M-V": 2.21, "PBE0-D3(BJ)": 2.14, "r²SCAN-D4": 2.26, "B2GP-PLYP-D3(BJ)": 2.19, "CCSD(T)": 2.06}, {"member": "e⁻ + MoFCl3 → MoFCl2⁻ + Cl", "ωB97M-V": 1.15, "PBE0-D3(BJ)": 1.34, "r²SCAN-D4": 1.63, "B2GP-PLYP-D3(BJ)": 1.35, "CCSD(T)": 1.15}, {"member": "e⁻ + MoFCl4 → MoFCl3⁻ + Cl", "note": "CCSD(T) is unsure, since its triples move it by 0.87 eV for this value.", "ωB97M-V": -0.84, "PBE0-D3(BJ)": -0.46, "r²SCAN-D4": -0.03, "B2GP-PLYP-D3(BJ)": -0.35, "CCSD(T)": -0.62}, {"member": "e⁻ + MoFCl5 → MoFCl4⁻ + Cl", "note": "ωB97M-V is 0.50 eV from CCSD(T) for this value, so the main value is unsure. CCSD(T) is unsure, since its triples move it by 1.29 eV for this value.", "ωB97M-V": -3.25, "PBE0-D3(BJ)": -2.62, "r²SCAN-D4": -1.97, "B2GP-PLYP-D3(BJ)": -2.26, "CCSD(T)": -2.75}], "agreement": {"margin": 0.05, "all methods": {"on_each_member's_sign": {"agree": 4, "disagree": 0, "too_close_to_tell": 1}, "on_each_pair's_order": {"agree": 10, "disagree": 0}}, "PBE0-D3(BJ) against ωB97M-V": {"on_each_member's_sign": {"agree": 5, "disagree": 0}, "on_each_pair's_order": {"agree": 10, "disagree": 0}, "mean_difference": 0.26, "mean_absolute_difference_as_percent_of_the_mean_size": 13.5, "mean_absolute_difference_in_changes_between_members_as_percent_of_their_mean_size": 10.1}, "r²SCAN-D4 against ωB97M-V": {"on_each_member's_sign": {"agree": 4, "disagree": 0, "too_close_to_tell": 1}, "on_each_pair's_order": {"agree": 10, "disagree": 0}, "mean_difference": 0.572, "mean_absolute_difference_as_percent_of_the_mean_size": 26.8, "mean_absolute_difference_in_changes_between_members_as_percent_of_their_mean_size": 18.9}, "B2GP-PLYP-D3(BJ) against ωB97M-V": {"on_each_member's_sign": {"agree": 5, "disagree": 0}, "on_each_pair's_order": {"agree": 10, "disagree": 0}, "mean_difference": 0.35, "mean_absolute_difference_as_percent_of_the_mean_size": 16.8, "mean_absolute_difference_in_changes_between_members_as_percent_of_their_mean_size": 15.1}, "CCSD(T) against ωB97M-V": {"on_each_member's_sign": {"agree": 5, "disagree": 0}, "on_each_pair's_order": {"agree": 10, "disagree": 0}, "mean_difference": 0.092, "mean_absolute_difference_as_percent_of_the_mean_size": 9.2, "mean_absolute_difference_in_changes_between_members_as_percent_of_their_mean_size": 10.2}}}]}